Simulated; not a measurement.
{"formula": "InGaAlSb3", "space_group": "Imm2", "property": "surface energy and band edges", "of": {"face": "(0 0 1)", "terminations": ["In, with Sb at 1.72 Å and Al at 3.21 Å beneath it as cut", "Sb, with Ga at 1.49 Å, Sb at 2.99 Å and Al at 4.50 Å beneath it as cut"]}, "method": {"name": "r²SCAN+rVV10 on a slab, with HSE06 for the band edges that are marked so", "program": "dft", "known_error": "In our tests on ten faces, ionisation energies were on average 0.4 eV off in HSE06 and 0.8 in r²SCAN, and up to 1.1 and 1.7 too low (MgO), and seven faces' affinities 0.3 and 0.4 eV off on average, and up to 0.9 and 1.2; the surface energy is untested."}, "notes": ["The band edges given are the crystal's own.", "The surface stress is rough: in our test on one face of a metal, it went from 0.8 to 1.9 N/m with the mesh and the thickness.", "The cut breaks 10.2 In–Sb (2.79 Å) bonds per nm², for the two new faces together.", "The slab's two sides differ, so its energy and stress are their means, and any pair of numbers is in the order of the terminations.", "The slab is bare and stoichiometric. A learned potential (PET-OMat) chose its cut and starting positions, from which r²SCAN+rVV10 relaxed it, with its middle held. A reconstruction may have been missed.", "The remaining notes are on the crystal's structure and ground state.", "Without spin–orbit coupling, a narrow gap in r²SCAN+rVV10 of a compound of Sb, Te, Hg or Tl can be too wide as well as too narrow.", "With spin–orbit coupling a gap in r²SCAN+rVV10 is usually too narrow, so it needn't be nearer the real one than the gap without."], "caution": "Some of these results are doubtful; see the notes after them.", "values": {"mean_surface_energy_J_per_m2": 0.9, "ionisation_energy_eV": [4.19, 5.28], "electron_affinity_eV": [3.55, 4.65], "ionisation_energy_hse06_eV": [4.15, 5.42], "electron_affinity_hse06_eV": [3.2, 4.47], "work_function_eV": [4.16, 5.25], "mean_tensile_surface_stress_averaged_over_directions_N_per_m": 0.6, "outer_atoms_move_out_from_slab_middle_A": [{"In": {"least": -0.48, "greatest": 0.05}}, {"Sb": -0.07}]}, "structure": {"cell": {"a": 4.417, "b": 4.424, "c": 18.834}, "sites": [["In", "2a", 0, 0, 0], ["Ga", "2a", 0, 0, 0.3305], ["Al", "2a", 0, 0, 0.6705], ["Sb", "2b", 0, 0.5, 0.2509], ["Sb", "2b", 0, 0.5, 0.5911], ["Sb", "2b", 0, 0.5, 0.9095]], "relaxed_in": "r²SCAN+rVV10", "starting_structure": "a calculated one from the Materials Project", "slab": {"atoms": 36, "thickness_A": 28.3, "surface_cell": {"a": 4.42, "b": 8.85, "gamma": 90.0}}}, "ground_state": {"method": "r²SCAN+rVV10", "program": "dft", "energy_above_hull_meV_per_atom": 13, "magnetic_order": "none"}, "notes_on_the_results": {"notes": ["Relaxing forms new Sb–Sb bonds of 2.83 Å, and doubles the face's cell.", "It moves In atoms by up to 1.4 Å, so the values are of a face that has rearranged, and may no longer end as it was cut.", "The slab has no gap, because its faces have states of their own or charge passes between them. Moments or a larger reconstruction could open a gap and lower the energy.", "HSE06 was run on a mesh that is coarse for a slab with no gap, so its band edges are less sure.", "The values leave out spin–orbit coupling, which takes the crystal's gap from 0.63 to 0.43 eV, and can move both band edges.", "Another cut of this face gives 0.79 J/m², as the mean of its two sides."]}, "run_times": {"this_property": ["The learned potential PET-OMat, first guess at the structure, which DFT may not use (6 atoms): 8 s on 4 vCPUs (AMD EPYC).", "The learned potential PET-OMat, screening and relaxations of candidate slabs, 5 runs (at most 128 atoms): from 24 s (1 face) to 2.6 min (15 faces) on 16 vCPUs, summing to 5.3 min.", "r²SCAN+rVV10 relaxation in a fixed cell, 7 runs (cell with vacuum): from 23 s (24 atoms, 16 k-points, 4 steps) to 1.9 min (36 atoms, 45 k-points, 6 steps) on 16 vCPUs (AMD EPYC), summing to 7.9 min.", "r²SCAN+rVV10 single point, 25 runs: from 12 s (12 atoms, 100 k-points) to 3.0 min (36 atoms, 78 k-points, cell with vacuum) on 16 vCPUs (AMD EPYC), summing to 29 min.", "r²SCAN+rVV10 single point, 5 runs: from 17 s (6 atoms, 168 k-points) to 28 s (30 atoms, 4 k-points, cell with vacuum) on 4 vCPUs (AMD EPYC), summing to 1.9 min.", "r²SCAN+rVV10 single point with band energies, 2 runs (cell with vacuum): 56 s (36 atoms, 25 k-points, bands at 20 k-points) and 2.4 min (48 atoms, 14 k-points, bands at 15 k-points) on 16 vCPUs (AMD EPYC).", "r²SCAN+rVV10 single point with band energies, 2 runs (6 atoms, bands at 1 k-point): 13 s (72 k-points) and 15 s (147 k-points) on 4 vCPUs (AMD EPYC).", "HSE06 single point with band energies (6 atoms, 72 k-points, bands at 2 k-points): 33 s on 16 vCPUs (Intel Xeon).", "HSE06 single point, 3 runs (cell with vacuum): from 8.6 min (24 atoms, 9 k-points) to 22 min (30 atoms, 4 k-points) on 16 vCPUs (AMD EPYC), summing to 47 min.", "Together these used 25 vCPU-hours.", "These runs were for 7 cuts of its faces together."]}}